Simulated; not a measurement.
{"formula": "Ba4Ru3O10", "space_group": "Cmce", "property": "relaxed structure and ground state", "method": {"name": "AM05", "program": "VASP 6.6.1", "in_general": "The crystal is relaxed with density functional theory in VASP, a plane-wave PAW code, using AM05, a GGA functional, with spin. DFT starts from a learned potential's guess (PET-MAD or PET-OMat) where that lies near the starting structure, and from the starting structure too where the guess goes far. A few collinear magnetic orders are tried wherever a moment survives, and the relaxation keeps the starting symmetry unless such an order lowers it. All this is at 0 K, for perfectly ordered crystals, without zero-point energy, spin–orbit coupling, a Hubbard U or long-range dispersion forces. VASP gives the energies, forces and stresses, and our own optimiser moves the atoms and the cell, with the stress corrected for the finite cutoff.", "caveats": ["The ground state's runs didn't search the filling of the open d or f shell, so a state of lower energy, perhaps with a gap, may have been missed."]}, "values": {"volume_Å3_per_atom": 14.44, "density_g_per_cm3": 6.85, "band_gap_eV": 0.0, "magnetic_order": "antiferromagnetic", "net_spin_moment_μB_per_formula_unit": 0.0, "largest_atomic_spin_moment_μB": 0.57}, "structure": {"cell": {"a": 5.715, "b": 13.223, "c": 12.991}, "sites": [["Ba", "8f", 0, 0.0371, 0.3615], ["Ba", "8f", 0, 0.2394, 0.1087], ["Ru", "4a", 0, 0, 0], ["Ru", "8f", 0, 0.1236, 0.8494], ["O", "8e", 0.25, 0.3751, 0.25], ["O", "8f", 0, 0.0352, 0.1528], ["O", "8f", 0, 0.2308, 0.3573], ["O", "16g", 0.2293, 0.1097, 0.9645]], "relaxed_in": "AM05", "starting_structure": "a calculated one from the Materials Project", "before_relaxation": {"space_group": "Cmce", "cell": {"a": 5.823, "b": 13.325, "c": 13.107}, "sites": [["Ba", "8f", 0, 0.0352, 0.3616], ["Ba", "8f", 0, 0.2403, 0.1118], ["Ru", "4a", 0, 0, 0], ["Ru", "8f", 0, 0.1233, 0.8515], ["O", "8e", 0.25, 0.3796, 0.25], ["O", "8f", 0, 0.034, 0.1518], ["O", "8f", 0, 0.2334, 0.353], ["O", "16g", 0.2308, 0.1099, 0.9651]]}}, "notes_on_the_results": {"notes": ["Relaxed Ba₄Ru₃O₁₀: space group Cmce, 34 atoms in the primitive cell, 14.44 Å³ per atom, 6.85 g/cm³", "Neighbours: Ba1 has 10 O at 2.56 to 2.95 Å. Ba2 has 11 O at 2.70 to 3.29 Å. Ru1 has 6 O (4 at 2.01 and 2 at 2.04 Å) and 2 Ru at 2.55 Å [RuO₆ octahedron, angles 81 to 99°]. Ru2 has 6 O (3 at 1.93, 2 at 2.00 and 1 at 2.10 Å) and 1 Ru at 2.55 Å [RuO₆ octahedron, angles 82 to 96°]. O1 has 2 Ru at 1.93 Å (179° apart) and 4 Ba (2 at 2.94 and 2 at 2.95 Å). O2 and O4 have 2 Ru at 2.00 to 2.10 Å (76 to 79° apart) and 4 Ba at 2.70 to 2.90 Å. O3 has 1 Ru at 1.93 Å and 5 Ba (1 at 2.56 and 4 at 2.89 to 3.29 Å). The shortest Ba–Ru distance is 3.41 Å and Ba–Ba 3.73 Å.", "Elemental O couldn't be calculated in AM05, so there is no formation energy.", "Magnetism: antiferromagnetic, with no net moment. Spins are opposed in all of the Ru2–Ru2 pairs at 3.85 Å and in all at 5.10 Å. The spins form alternating (001) layers, 2.6 to 3.9 Å apart. The pairs that O bridges at over 140° are Ru–O–Ru at 3.85 Å (179°), all opposed. The moments within atomic spheres, whose radii are about 0.4 of each atom's shortest bond and so grow with it, are Ru2 ±0.57, O2 ±0.04, O3 ±0.10, O4 ±0.04 μB.", "This is the lowest state found from eight collinear starts. On the structure relaxed from parallel spins, rougher runs with fewer k-points give the states these energies in meV per magnetic atom, by the share of Ru2–Ru2 pairs that are opposed: this order (all at 3.84 Å), −4.1; parallel (0.2 μB on Ru), 0; no moments, +5.1. With each relaxed and with the full k-points, this state lies 9.3 meV per magnetic atom below parallel spins. The atoms that count as magnetic here are 2/3 of the Ru.", "Band gap (AM05): none, or under 0.05 eV, as the valence and conduction bands touch or nearly do. The density of states at the Fermi level, averaged over about 0.1 eV, is 0.45 per eV per atom."]}, "run_times": {"this_calculation": ["The learned potential PET-MAD, first guess at the structure, which DFT may not use (34 atoms): 12 s on 4 vCPUs (AMD EPYC).", "VASP, AM05 single point, 11 runs: from 3.6 min (34 atoms, 24 k-points, light settings) to 23 min (68 atoms, 12 k-points, spin-polarised, light settings) on 32 vCPUs, summing to 1.8 h.", "The learned potential PET-OMat, finite-difference Hessian to precondition DFT's relaxation, 2 runs (34 atoms): 15 to 19 s each on 4 vCPUs (AMD EPYC).", "VASP, AM05 relaxation, 2 runs (34 atoms, 48 k-points, spin-polarised, 4 steps): 26 to 27 min each on 32 vCPUs (AMD EPYC).", "VASP, AM05 single point with band energies (34 atoms, 120 k-points, bands at 72 k-points, spin-polarised): 23 min on 32 vCPUs (Intel Xeon).", "Together these used 98 vCPU-hours."]}}